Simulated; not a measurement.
{"fragment": "CCHCH(O)CC", "formula": "C5H2O", "face": "Ru(10-15)", "about": "Part of a network of reactions for the thermal atomic layer deposition of Ru on itself. The slab was cut from the crystal at rev-vdW-DF2's lattice (a = 2.711, c = 4.276 Å), and is 7.2 Å thick, with its lowest 50% of atoms held. It has narrow (0001) terraces, between steps of both close-packed sorts. In rev-vdW-DF2's tests of this slab with Cl, CO and an adatom, a finer k-mesh than the energies' moved an energy of adsorption by up to 0.01 eV (0.6%), a wider cell (where the site was the same) by 0.01 eV (0.6%), and more held layers by 0.13 eV (7.0%), where the percentages are of those energies' mean size.", "method": "Plane-wave PAW DFT. rev-vdW-DF2 made the structures and vibrations, from starts that learned potentials proposed, and r²SCAN+rVV10, optB88-vdW and RPBE are single points on those structures. optB88-vdW is close kin to rev-vdW-DF2, so their agreement shows little, and RPBE has no dispersion, so it binds large fragments too weakly. A star marks what is adsorbed. Each fragment is alone in its cell on a clean face, where a film that grows is crowded and rough. Energies are electronic, with no zero-point energy unless they say so. The slab is Ru80, with its lowest 40 atoms held, in a cell of 1.35 nm² by 22.5 Å, with a dipole correction. Its k-mesh is 2×2 shifted for structures and 3×3 for energies, which are extrapolated from a Gaussian smearing of 0.2 eV. Each energy had a search for lower electronic states. rev-vdW-DF2's also tested for a magnet, and the other methods have spin only where it found one. Free molecules and solids were relaxed in rev-vdW-DF2 too, in cells and meshes of their own, and each method has one cutoff for them and the slab. Atoms count as bonded within 1.22 times the sum of their covalent radii plus 0.1 Å, and hollows of different stacking aren't told apart. Wavenumbers are with the slab held still, so by the reduced mass the stretch of a bond to one of its atoms is too low, by up to about half where that atom is much the lighter.", "search": "The learned potential PET-MAD relaxed 112 starts, which were made by docking it at random sites. It then tried 96 changes to the lowest. Another learned potential relaxed 144 more starts. DFT relaxed 5 of the proposed structures.", "known_errors": ["Against 9 binding energies of H, O and small molecules on Ru, Rh and Ir, derived from measurements, the mean absolute error was 0.33 eV (29% of the mean size) in rev-vdW-DF2, 0.49 (43%) in r²SCAN+rVV10, 0.33 (29%) in optB88-vdW and 0.29 (25%) in RPBE. In rev-vdW-DF2, all of them were too strong. RPBE's error is mostly that of NH₃ and two alkanes, which it binds too weakly or not at all. In rev-vdW-DF2, 7 differences between them of over 0.2 eV (0.61 on average) were 25% off, and 100% had the right sign. So rev-vdW-DF2 missed our pass mark (0.2 eV and 25%, with differences under 50% off and 85% right in sign). Trends between faces are barely tested. No measured case had a halogen, a precursor or a large ligand, or was on Mo or a compound.", "A random 75 early fragments were searched again, about three times as hard and from another seed. In rev-vdW-DF2 that found a state over 0.1 eV lower (3% of a mean formation energy) in 6 of them, by at most 0.8 eV. The larger ones among them had had about 50 to 65 starts on PET-MAD, where later ones have 112."], "first_starts_that_became_something_else_on_PET-MAD": {"CCHC(O)CC* + H*": 15, "CCHCHO* + C2*": 2, "CCCH(O)CC* + H*": 1, "CHCCH(O)CC*": 1, "others": 4}, "formation_energy_eV": {"reaction": "5 CH4(g) + H2O(g) → CCHCH(O)CC* + 10 H2(g)", "rev-vdW-DF2": 4.97, "r²SCAN+rVV10": 5.51, "optB88-vdW": 5.15, "RPBE": 7.35, "range": "2.38 eV, 41% of their mean size (0.54 eV without RPBE)", "signs": "agree"}, "in_rev-vdW-DF2": {"bonded": "C to 3 Ru (×2); C to 2 Ru; O to 2 Ru; C to 1 Ru", "bonds_to_the_slab_Å": {"C1–Ru(s)": [2.03, 2.07, 2.11], "C2–Ru(s)": [2.04, 2.17], "O5–Ru(s)": [2.08, 2.21], "C6–Ru(s)": [2.23], "C8–Ru(s)": [2.02, 2.03, 2.11]}, "own_bonds_Å": {"C1–C2": 1.42, "C2–C3": 1.52, "C3–H4": 1.11, "C3–O5": 1.48, "C3–C6": 1.53, "C6–H7": 1.1, "C6–C8": 1.42}, "bader_charge_e": -1.72, "bader_charges_e": {"C1": -0.46, "C2": -0.3, "C3": 0.46, "H4": 0.04, "O5": -0.94, "C6": -0.11, "H7": 0.04, "C8": -0.45}, "work_function_eV": {"clean": 4.87, "with_it": 4.76}, "d_band_centre_of_the_bonded_atoms_when_clean_eV": -1.46, "largest_move_of_a_slab_atom_Å": 0.2, "wavenumbers_cm-1": "207 268 310 351 398 428 467 483 495 508 594 610 724 796 830 839 961 1159 1195 1218 1233 1321 2898 3001", "poses_and_their_eV_above_it_on_the_structures_mesh": [["C to 3 Ru (×2); C to 2 Ru; O to 2 Ru; C to 1 Ru", 0.0], ["C to 3 Ru (×2); C to 2 Ru; O to 2 Ru; C to 1 Ru", 0.06], ["C to 3 Ru (×2); C to 2 Ru; O to 1 Ru; C to 1 Ru", 0.08], ["C to 4 Ru; C to 2 Ru; O to 1 Ru; C to 1 Ru; C to 3 Ru", 0.39], ["C to 4 Ru; C to 2 Ru; O to 2 Ru; C to 1 Ru; C to 3 Ru", 0.42]], "structure_Å": "C1 0.00 0.00 0.06; C2 0.60 1.18 0.56; C3 -0.07 2.31 1.32; H4 0.31 2.36 2.36; O5 0.29 3.62 0.74; C6 -1.60 2.21 1.33; H7 -2.07 2.90 2.04; C8 -2.36 1.13 0.83; Ru(s) 0.13 1.36 -1.55; Ru(s) 0.44 -1.38 -1.43; Ru(s) -1.91 -0.27 -0.57; Ru(s) 2.47 1.54 -0.18; Ru(s) -0.21 4.01 -1.38; Ru(s) 2.08 4.22 -0.13; Ru(s) -2.27 2.49 -0.77; Ru(s) -4.21 0.87 0.05"}, "run_times": ["a search for a fragment's poses with the learned potential PET-MAD (88 atoms): 935 s on 16 vCPUs (Intel Xeon).", "relaxations with a learned potential, and not DFT (88 atoms): 27 s on one shared H100.", "rev-vdW-DF2 relaxation of a slab, 6 runs (80 to 88 atoms): 45 to 177 s each on 16 vCPUs (AMD EPYC).", "rev-vdW-DF2 single point on a slab, with a search for lower electronic states, 3 runs (80 to 88 atoms): 29 to 565 s each on 16 vCPUs (AMD EPYC).", "r²SCAN+rVV10 single point on a slab, with a search for lower electronic states, 2 runs (80 to 88 atoms): 156 to 452 s each on 16 vCPUs (AMD EPYC, Intel Xeon).", "optB88-vdW single point on a slab, with a search for lower electronic states, 2 runs (80 to 88 atoms): 54 to 111 s each on 16 vCPUs (AMD EPYC, Intel Xeon).", "RPBE single point on a slab, with a search for lower electronic states, 2 runs (80 to 88 atoms): 37 to 74 s each on 16 vCPUs (AMD EPYC, Intel Xeon).", "rev-vdW-DF2 force constants of an adsorbate by finite differences in the DFT code, 2 runs (88 atoms): 575 to 1,124 s each on 16 vCPUs (AMD EPYC, Intel Xeon)."]}